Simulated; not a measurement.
{"formula": "C6H18Cl2N2O4", "space_group": "P1", "property": "effective masses", "method": {"name": "r²SCAN+rVV10 without spin–orbit coupling or phonons, as the bare bands' conductivity masses, averaged over each edge's carriers at 300 K", "program": "The DFT code and BoltzTraP2 26.3.1"}, "notes": ["A carrier's mass is the harmonic mean over directions.", "The distance to the next band is the least at one k-point, among the states within 0.1 eV of the edge.", "Values are capped at 50 mₑ. A heavier mass is only rough, and the interpolation's noise can make it far too light.", "Coordinates of k are in the reciprocal axes of the conventional cell.", "The remaining notes are on the crystal's structure and ground state.", "In a crystal of molecules, the gap in r²SCAN+rVV10 was typically 35 to 45% narrower than by G₀W₀ in our tests."], "values": {"electron_mass_mₑ": 6.8, "electron_masses_by_direction_mₑ": {"at 7° from a": 2.7, "at 7° from [01−1]": 15, "at 4° from [1−1−1]": "over 50"}, "electron_density_of_states_mass_mₑ": 10, "effective_density_of_conduction_states_at_300_K_per_cm3": 7.9e+20, "conduction_bottom_at": "zone-boundary point k = (0.5, 0.5, 0)", "distance_to_the_next_conduction_band_eV": 1.01, "hole_mass_mₑ": 4.4, "hole_masses_by_direction_mₑ": {"at 7° from b": 1.7, "at 15° from a": 13, "at 8° from the normal to the ab plane": 39}, "hole_density_of_states_mass_mₑ": 8.1, "effective_density_of_valence_states_at_300_K_per_cm3": 5.8e+20, "valence_top_at": "zone-boundary point k = (0.5, 0.5, 0.5)", "distance_to_the_next_valence_band_eV": 0.08}, "structure": {"cell": {"a": 5.407, "b": 7.357, "c": 7.958, "alpha": 79.45, "beta": 72.36, "gamma": 69.53}, "sites": [["C", "1a", 0, 0, 0], ["C", "1a", 0.0113, 0.1223, 0.8224], ["C", "1a", 0.286, 0.9007, 0.0244], ["C", "1a", 0.4772, 0.488, 0.5917], ["C", "1a", 0.7304, 0.237, 0.7924], ["C", "1a", 0.7551, 0.3714, 0.6228], ["H", "1a", 0.1219, 0.2241, 0.8152], ["H", "1a", 0.1298, 0.023, 0.7193], ["H", "1a", 0.2077, 0.3286, 0.3372], ["H", "1a", 0.2442, 0.4592, 0.1665], ["H", "1a", 0.3138, 0.7115, 0.4177], ["H", "1a", 0.346, 0.5714, 0.7039], ["H", "1a", 0.377, 0.3924, 0.5693], ["H", "1a", 0.6123, 0.6957, 0.9419], ["H", "1a", 0.6029, 0.3282, 0.9008], ["H", "1a", 0.608, 0.7181, 0.4438], ["H", "1a", 0.6123, 0.5579, 0.3181], ["H", "1a", 0.6245, 0.1367, 0.786], ["H", "1a", 0.6377, 0.1889, 0.1576], ["H", "1a", 0.8571, 0.4731, 0.632], ["H", "1a", 0.8565, 0.0361, 0.2687], ["H", "1a", 0.9049, 0.1351, 0.4918], ["H", "1a", 0.9202, 0.2337, 0.142], ["H", "1a", 0.9045, 0.8888, 0.0085], ["O", "1a", 0.3421, 0.3862, 0.2549], ["O", "1a", 0.3697, 0.9481, 0.1303], ["O", "1a", 0.4289, 0.7628, 0.9165], ["O", "1a", 0.9234, 0.266, 0.4721], ["N", "1a", 0.5058, 0.6275, 0.4316], ["N", "1a", 0.8438, 0.121, 0.1501], ["Cl", "1a", 0.8629, 0.8566, 0.5078], ["Cl", "1a", 0.9368, 0.5317, 0.0228]], "relaxed_in": "r²SCAN+rVV10", "starting_structure": "a measured one from the Crystallography Open Database"}, "ground_state": {"method": "r²SCAN+rVV10", "program": "dft", "energy_above_hull_meV_per_atom": 107, "magnetic_order": "none"}, "notes_on_the_results": {"notes": ["Electrons, whose edge lies at the zone-boundary point k = (0.5, 0.5, 0): 2.68 mₑ at 7° from a, 15.3 at 7° from [01−1] and 280 at 4° from [1−1−1], with a harmonic mean of 6.79. Their density-of-states mass, with all bands and valleys, is 9.97 mₑ. At the edge's own wavevector, the next band lies 1.57 eV higher. Among the states within 0.1 eV of the edge, that vertical distance falls to about 1.01 eV."], "on_the_method": {"known_error": "We have no test on crystals of molecules or on bands as narrow as its electrons' and holes', whose masses depend strongly on the functional, and whose real carriers often hop as small polarons."}}, "run_times": {"this_property": ["r²SCAN+rVV10 single point with band energies, 6 runs (32 atoms, 45 k-points): from 6 s (bands at 2 k-points) to 27 s (bands at 320 k-points) on 16 vCPUs (AMD EPYC), summing to 1.9 min.", "BoltzTraP2, band interpolation and Boltzmann transport (32 atoms, 6 bands, 618 irreducible k-points): 9 s on 4 vCPUs (AMD EPYC).", "Together these used 32 vCPU-minutes."]}}